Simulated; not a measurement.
{"formula": "Rb2UF6", "space_group": "Cmcm", "property": "Bader charges", "method": {"name": "r²SCAN+U (U = 1 eV on uranium), with Bader's analysis of the density", "program": "our DFT code", "known_error": "In our tests on over 100 crystals, our DFT code's and VASP's mean charges of an element differed by 0.01 e in the median, and by about 0.3 e at most, in perchlorates, where our DFT code's match a calculation with all the electrons."}, "notes": ["A Bader charge is not an oxidation state: in a salt it's usually smaller, and in an alloy it also counts how the atoms share the space.", "Our own script averages the atoms' charges, and gives any maximum of the density on a bond between two like atoms of a non-metal or metalloid to those atoms.", "The values leave out spin–orbit coupling.", "The remaining notes are on the crystal's structure and ground state.", "A real form can lie above another if it is made at high pressure or temperature. DFT can also misrank two forms, as r²SCAN puts rutile above anatase, and hcp Co above bcc.", "The ground state's moments on uranium are the spins alone, without the orbital moments that spin–orbit coupling brings. The real moments on uranium, and their order, may be quite different, or they may vanish.", "In our tests on UO₂, CeO₂ and CeF₃, the gap in r²SCAN+U was about 1 to 3 eV too narrow (against the measured gaps in Chen and Kaltsoyannis, J. Phys. Chem. C 126, 11426, 2022; Lukens et al., Chemical Science, 2023; and Itoh et al., Journal of Luminescence, 2009).", "With spin–orbit coupling a gap in r²SCAN+U is usually too narrow, so it needn't be nearer the real one than the gap without.", "r²SCAN+U can choose the wrong magnetic order, or give one to a crystal that really has none."], "caution": "The crystal's structure or ground state is in some doubt; see the notes after the results.", "values": {"mean_charges_e": {"Rb": 0.92, "U": 2.87, "F": -0.78}, "mean_basin_volumes_Å3": {"Rb": 25.0, "U": 15.7, "F": 15.6}}, "structure": {"cell": {"a": 6.961, "b": 12.165, "c": 7.52}, "sites": [["Rb", "8f", 0, 0.1564, 0.0009], ["U", "4c", 0, 0.4476, 0.25], ["F", "8f", 0, 0.3984, 0.5437], ["F", "8g", 0.1951, 0.2978, 0.25], ["F", "8g", 0.2013, 0.0072, 0.25]], "relaxed_in": "r²SCAN+U (U = 1 eV on uranium)", "starting_structure": "a measured one from the Crystallography Open Database"}, "ground_state": {"method": "r²SCAN+U", "program": "our DFT code", "energy_above_hull_meV_per_atom": 8, "magnetic_order": "ferromagnetic", "kind_of_order_is_decided_in_this_method": false}, "notes_on_the_results": {"notes": ["The remaining notes are on the crystal's structure and ground state.", "The crystal lies 8 meV per atom above another structure of this formula, one built by analogy with a form of K₂UF₆, in space group Immm.", "The magnetic order is undecided, since the lowest states are too close to rank with confidence.", "An order of the f orbitals shifts atoms by up to 0.02 Å, which is averaged out in the structure that is given."]}, "run_times": {"this_property": ["Our DFT code, r²SCAN+U single point with Bader charges (18 atoms, 180 k-points, spin-polarised): 54 s on 16 vCPUs (AMD EPYC)."]}}